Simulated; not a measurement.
{"formula": "Nb2TeO8", "space_group": "C2/m", "property": "spin–orbit splittings at the band edges", "method": {"name": "r²SCAN with spin–orbit coupling", "program": "dft", "known_error": "In our tests on 11 semiconductors with no atom heavier than tellurium, r²SCAN's split-off energies were typically 5% under the measured ones (in Carrier and Wei, arXiv:cond-mat/0403409), while its gaps are usually too narrow, and its spin splittings have had only one test against measurement (Sakano et al., arXiv:1205.3005)."}, "notes": ["The bands, and so the gap, were made self-consistent with spin–orbit coupling, with no atom moved.", "The crystal has an inversion, which with time reversal keeps every level twofold, so no band's spins are split.", "Coordinates of k are in the reciprocal axes of the conventional cell.", "The remaining notes are on the crystal's structure and ground state.", "The gap in r²SCAN is typically 20 to 30% too narrow, by our tests."], "structure": {"cell": {"a": 9.078, "b": 6.009, "c": 5.755, "beta": 96.58}, "sites": [["Nb", "4i", 0.3725, 0, 0.3023], ["Te", "2a", 0, 0, 0], ["O", "4i", 0.1589, 0, 0.2449], ["O", "4i", 0.3928, 0, 0.6188], ["O", "8j", 0.1013, 0.2223, 0.8427]], "relaxed_in": "r²SCAN", "starting_structure": "a calculated one from the Alexandria database"}, "values": {"r²SCAN_gap_without_the_coupling_eV": 2.86, "r²SCAN_gap_with_the_coupling_eV": 2.86, "valence_top_at": "near k = (0, 0.28, 0)", "conduction_bottom_at": "zone-boundary point k = (1, 0, 0)", "valence_spin_splitting_meV": 0, "valence_spin_splitting_coefficient_α_eV_Å": 0, "conduction_spin_splitting_meV": 0, "conduction_spin_splitting_coefficient_α_eV_Å": 0}, "ground_state": {"method": "r²SCAN", "program": "dft", "energy_above_hull_meV_per_atom": 65, "magnetic_order": "none"}, "notes_on_the_results": {"notes": ["Without the coupling, neither edge is a threefold level that lies clear of the other bands, so no split-off energy is given."]}, "run_times": {"this_property": ["r²SCAN+SOC single point with band energies (11 atoms, 60 k-points, with a search for the band edges over many further k-points): 11 s on 16 vCPUs (AMD EPYC)."]}}